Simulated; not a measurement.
{"formula": "Mg6PdIn", "space_group": "P4/mmm", "property": "optical response and colour of a metal", "method": {"name": "r²SCAN", "program": "dft", "known_error": "In our tests on 21 metals, its reflectance near 633 nm missed the measured one by 4 percentage points in the median, but by 19 to 28 in copper, TiN and AuAl₂, and in an earlier test by 38 in VN."}, "notes": ["The spectrum is that of independent particles, without local fields or spin–orbit coupling. The free electrons' damping isn't calculated, but taken as 0.1 eV. The transitions between bands are smeared by 0.1 eV, and their lifetimes, which would smooth peaks and dips, are left out.", "A reflectance is a flat surface's at normal incidence, and the colour is that of its mirror reflection in daylight. They and ε are means over polarisations. The film is free-standing and has that mean ε, and the sunlight is AM1.5G. The sphere is far smaller than the wavelength, and a value for a range is a mean over photon energy.", "The lowest plasmon is taken as the first energy at which ε₁ rises through zero with an ε₂ under 2, or under 5 if that zero is sharp. The strongest peak of energy loss can lie far higher. Over 8 eV ε₁ often grazes zero, so the plasmon can be many eV wide, and another zero could have counted. Its energy hasn't been tested against measurement."], "structure": {"cell": {"a": 4.34, "c": 8.518}, "sites": [["Mg", "1a", 0, 0, 0], ["Mg", "1b", 0, 0, 0.5], ["Mg", "4i", 0, 0.5, 0.2312], ["Pd", "1c", 0.5, 0.5, 0], ["In", "1d", 0.5, 0.5, 0.5]], "relaxed_in": "r²SCAN", "starting_structure": "a calculated one from the Alexandria database"}, "values": {"unscreened_plasma_energy_of_free_electrons_eV": 6.49, "least_unscreened_plasma_energy_over_polarisations_eV": 6.36, "polarisation_of_plasmon_and_onset": "none, as they are those of the mean ε", "lowest_plasmon_eV": 11.68, "interband_onset_eV": null, "reflectance_percent": {"450 nm": 79, "550 nm": 78, "633 nm": 79, "650 nm": 80}, "permittivity_at_633_nm": {"ε1": -23, "ε2": 17}, "interband_ε2": {"0.5 eV": 123, "0.75 eV": 68, "1 eV": 45, "1.25 eV": 31, "1.5 eV": 29, "2 eV": 16, "3 eV": 6.4, "5 eV": 1.9}, "plasmonic_quality_−ε1/ε2_at_633_nm": 1.3, "colour_CIELAB": {"L*": 91, "a*": 0, "b*": 0, "C*": 0}, "sunlight_absorbed_by_an_opaque_piece_percent": 19, "daylight_through_a_10_nm_film_percent": 21, "width_of_hyperbolic_range_eV": 0.0, "absorption_of_a_small_sphere_in_water_um2_per_um3": {"400 to 700 nm": 11, "700 to 1350 nm": 2.4}, "mean_interband_ε2_from_800_to_2500_nm": 52}, "ground_state": {"method": "r²SCAN", "program": "dft", "energy_above_hull_meV_per_atom": 45, "magnetic_order": "none"}, "notes_on_the_results": {"notes": ["The free electrons' plasma energy is 6.49 eV (6.5 across c and 6.4 along c). With the transitions between bands, the lowest plasmon lies at 11.68 eV, where the mean ε₁ rises through zero and ε₂, with the free electrons' part, is 0.48.", "The mean ε₂ of the transitions between bands is already over 1 at 0.3 eV, the lowest energy that is looked at, so no onset is given. A clear window, in which it stays under 1 just above the plasmon, is looked for only where the plasmon lies under 5 eV.", "The absorption of a small sphere of it in water has no strong, clear peak between 0.5 and 5 eV, but rises to 218 μm² per μm³ by 5 eV. The sphere's plasmon needs ε₁ near −3.5 and a small ε₂."]}, "run_times": {"this_property": ["r²SCAN single point with independent-particle optics (8 atoms, 384 k-points, 192-point k-mesh for the optics, 99 bands, k·p interpolation between the k-points): 50 s on 4 vCPUs (AMD EPYC)."]}}